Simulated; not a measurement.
{"fragment": "Mo(C2H4)Cl3", "formula": "MoC2H4Cl3", "face": "Mo(110)", "about": "Part of a network of reactions for the thermal atomic layer deposition of Mo on itself. The slab was cut from the crystal at rev-vdW-DF2's lattice (a = 3.149 Å), and is 6.7 Å thick, with its lowest 50% of atoms held. In rev-vdW-DF2's tests of this slab with Cl, CO and an adatom, a finer k-mesh than the energies' moved an energy of adsorption by up to 0.03 eV (1.5%), a wider cell (where the site was the same) by 0.02 eV (0.8%), and more held layers by 0.02 eV (0.9%), where the percentages are of those energies' mean size. ", "method": "Plane-wave PAW DFT. rev-vdW-DF2 made the structures and vibrations, from starts that learned potentials proposed, and r²SCAN+rVV10, optB88-vdW and RPBE are single points on those structures. optB88-vdW is close kin to rev-vdW-DF2, so their agreement shows little, and RPBE has no dispersion, so it binds large fragments too weakly. A star marks what is adsorbed. Each fragment is alone in its cell on a clean face, where a film that grows is crowded and rough. Energies are electronic, with no zero-point energy unless they say so. The slab is Mo64, with its lowest 32 atoms held, in a cell of 1.12 nm² by 22.5 Å, with a dipole correction. Its k-mesh is 2×2 shifted for structures and 3×3 for energies, which are extrapolated from a Gaussian smearing of 0.2 eV. Each energy had a search for lower electronic states. rev-vdW-DF2's also tested for a magnet, and the other methods have spin only where it found one. Free molecules and solids were relaxed in rev-vdW-DF2 too, in cells and meshes of their own, and each method has one cutoff for them and the slab. Atoms count as bonded within 1.22 times the sum of their covalent radii plus 0.1 Å, and hollows of different stacking aren't told apart. Wavenumbers are with the slab held still, so by the reduced mass the stretch of a bond to one of its atoms is too low, by up to about half where that atom is much the lighter.", "search": "The learned potential PET-MAD relaxed 112 starts, which were made by docking it at random sites. It then tried 96 changes to the lowest. Another learned potential relaxed 144 more starts. DFT relaxed 5 of the proposed structures.", "known_errors": ["Against 9 binding energies of H, O and small molecules on Ru, Rh and Ir, derived from measurements, the mean absolute error was 0.33 eV (29% of the mean size) in rev-vdW-DF2, 0.49 (43%) in r²SCAN+rVV10, 0.33 (29%) in optB88-vdW and 0.29 (25%) in RPBE. In rev-vdW-DF2, all of them were too strong. RPBE's error is mostly that of NH₃ and two alkanes, which it binds too weakly or not at all. In rev-vdW-DF2, 7 differences between them of over 0.2 eV (0.61 on average) were 25% off, and 100% had the right sign. So rev-vdW-DF2 missed our pass mark (0.2 eV and 25%, with differences under 50% off and 85% right in sign). Trends between faces are barely tested. No measured case had a halogen, a precursor or a large ligand, or was on Mo or a compound.", "In all 26 whole reactions that were checked against tabulated enthalpies (of metal halides, carbonyls and RuO₄), all four methods put the way from the gaseous precursor to the film too far uphill, by a mean 1.6 to 1.9 eV a molecule (47% to 57% of the mean size). Their spread doesn't show this error, and how it's shared among the steps is unknown.", "A random 75 early fragments were searched again, about three times as hard and from another seed. In rev-vdW-DF2 that found a state over 0.1 eV lower (3% of a mean formation energy) in 6 of them, by at most 0.8 eV. The larger ones among them had had about 50 to 65 starts on PET-MAD, where later ones have 112."], "first_starts_that_became_something_else_on_PET-MAD": {"Mo(C2H4)Cl2* + Cl*": 33, "Mo(C2H4)Cl* + 2 Cl*": 24, "Mo(CH2CH)Cl2* + Cl* + H*": 2, "MoCl2* + C2H4* + Cl*": 1}, "formation_energy_eV": {"reaction": "Mo(solid) + 2 CH4(g) + 3 HCl(g) → Mo(C2H4)Cl3* + 3.5 H2(g)", "rev-vdW-DF2": -3.8, "r²SCAN+rVV10": -4.11, "optB88-vdW": -3.89, "RPBE": -1.38, "range": "2.73 eV, 83% of their mean size (0.31 eV without RPBE)", "signs": "agree"}, "in_rev-vdW-DF2": {"bonded": "Mo to 4 Mo; C to 1 Mo; C to 3 Mo; H to 1 Mo; Cl to 2 Mo (×2); Cl to 1 Mo", "bonds_to_the_slab_Å": {"Mo1–Mo(s)": [2.51, 2.53, 2.92, 2.96], "C2–Mo(s)": [2.29], "C5–Mo(s)": [2.33, 2.34, 2.46], "H6–Mo(s)": [2.1], "Cl8–Mo(s)": [2.53, 2.62], "Cl9–Mo(s)": [2.55, 2.66], "Cl10–Mo(s)": [2.54]}, "own_bonds_Å": {"Mo1–C2": 2.29, "Mo1–H4": 2.16, "C2–C5": 1.51, "C5–H6": 1.14, "Mo1–Cl8": 2.66, "Mo1–Cl9": 2.6, "Mo1–Cl10": 2.48}, "bader_charge_e": -1.87, "bader_charges_e": {"Mo1": 0.72, "C2": -0.37, "C5": -0.44, "Cl8": -0.59, "Cl9": -0.6, "Cl10": -0.6}, "work_function_eV": {"clean": 4.84, "with_it": 4.4}, "d_band_centre_of_the_bonded_atoms_when_clean_eV": -0.21, "largest_move_of_a_slab_atom_Å": 0.16, "wavenumbers_cm-1": "59 96 97 115 120 142 158 172 201 216 227 231 266 301 309 359 422 535 639 906 957 1047 1097 1156 1289 1323 2488 2637 2682 2975", "poses_and_their_eV_above_it_on_the_structures_mesh": [["Mo to 3 Mo; C to 3 Mo; H to 1 Mo (×2); C to 1 Mo; Cl to 2 Mo; Cl to 3 Mo (×2)", -0.01], ["Mo to 3 Mo; C to 1 Mo; C to 3 Mo; H to 1 Mo (×2); Cl to 2 Mo; Cl to 3 Mo (×2)", -0.01], ["Mo to 4 Mo; C to 1 Mo; C to 3 Mo; H to 1 Mo; Cl to 2 Mo (×2); Cl to 1 Mo", 0.0], ["Mo to 3 Mo; C to 3 Mo; H to 1 Mo (×2); C to 1 Mo; Cl to 2 Mo (×3)", 0.22]], "structure_Å": "Mo1 0.00 0.00 1.98; C2 2.08 -0.86 2.38; H3 2.12 -1.87 2.82; H4 1.78 -0.14 3.20; C5 3.39 -0.43 1.77; H6 3.60 0.66 2.03; H7 4.27 -1.01 2.19; Cl8 0.73 2.55 2.24; Cl9 -0.66 -2.50 2.26; Cl10 -2.16 1.05 2.58; Mo(s) -0.87 -1.31 0.02; Mo(s) -1.83 1.26 0.08; Mo(s) 1.96 -1.24 0.13; Mo(s) 0.96 1.31 0.04; Mo(s) 4.65 -1.34 0.02; Mo(s) 3.70 1.27 0.03; Mo(s) 0.02 3.86 0.09; Mo(s) 0.12 -3.85 0.11"}, "run_times": ["a search for a fragment's poses with the learned potential PET-MAD (74 atoms): 621 s on 16 vCPUs (Intel Xeon).", "relaxations with a learned potential, and not DFT (74 atoms): 34 s on one shared H100.", "rev-vdW-DF2 relaxation of a slab, 6 runs (64 to 74 atoms): 29 to 480 s each on 16 vCPUs (AMD EPYC, Intel Xeon).", "rev-vdW-DF2 single point on a slab, with a search for lower electronic states, 4 runs (64 to 74 atoms): 19 to 295 s each on 16 vCPUs (AMD EPYC).", "r²SCAN+rVV10 single point on a slab, with a search for lower electronic states, 2 runs (64 to 74 atoms): 123 to 281 s each on 16 vCPUs (AMD EPYC).", "optB88-vdW single point on a slab, with a search for lower electronic states, 2 runs (64 to 74 atoms): 37 to 120 s each on 16 vCPUs (AMD EPYC).", "RPBE single point on a slab, with a search for lower electronic states, 2 runs (64 to 74 atoms): 32 to 112 s each on 16 vCPUs (AMD EPYC, Intel Xeon).", "rev-vdW-DF2 force constants of an adsorbate by finite differences in the DFT code, 2 runs (74 atoms): 355 to 518 s each on 16 vCPUs (AMD EPYC)."]}